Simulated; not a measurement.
{"formula": "RbGaCl4", "space_group": "Pnma", "property": "Seebeck coefficient against doping and temperature", "of": {"carriers": "holes"}, "method": {"name": "Boltzmann equation at a constant relaxation time, on r²SCAN's bands with spin–orbit coupling and without rVV10", "program": "The DFT code and BoltzTraP2 26.3.1", "known_error": "In our only tests with gaps over 1 eV in r²SCAN, on three oxides and TiCoSb, whose gaps reach 2.2 eV, it fell short of all 14 measured coefficients, typically by a third. Our checks add no k-points between the lines that a note describes, so a value can occasionally be off by several times what they show, above all where many bands cross near an edge, as in a supercell."}, "notes": ["Each mass is that of one parabolic band with as many holes and the same conductivity or Seebeck coefficient.", "While one sign of carrier conducts, the coefficient depends on how the relaxation time changes with energy, and not on its length. The second set of values has scattering in proportion to the density of states, which in doped crystals missed measurements by more, nearly always falling short, and sometimes had the wrong sign.", "Doping only moves the Fermi level in the static crystal's bands, which is crude at 10²¹ per cm³. Phonon drag and polarons are left out, and whether the crystal can be so doped or so heated isn't calculated.", "The remaining notes are on the crystal's structure and ground state.", "The gap of a halide in r²SCAN+rVV10 is typically 25 to 35% too narrow, by our tests."], "caution": "Some of these results are doubtful; see the notes after them.", "structure": {"cell": {"a": 10.961, "b": 6.985, "c": 9.237}, "sites": [["Rb", "4c", 0.1835, 0.25, 0.181], ["Ga", "4c", 0.0696, 0.25, 0.6892], ["Cl", "4c", 0.2321, 0.25, 0.5541], ["Cl", "4c", 0.4012, 0.25, 0.9349], ["Cl", "8d", 0.077, -0.0008, 0.8298]], "relaxed_in": "r²SCAN+rVV10", "starting_structure": "a measured one from the Crystallography Open Database"}, "values": {"net_doping_per_cm3": [1e+18, 1e+19, 1e+20, 1e+21], "seebeck_coefficient_microvolt_per_K": {"300 K": [726, 527, 329, 134], "600 K": [791, 593, 394, 198], "900 K": [836, 638, 439, 243]}, "seebeck_coefficient_with_scattering_by_density_of_states_microvolt_per_K": {"300 K": [701, 502, 305, 106], "600 K": [758, 560, 361, 161], "900 K": [802, 604, 405, 207]}, "seebeck_coefficient_by_axis_microvolt_per_K": {"a": {"300 K": [726, 528, 335, 189], "600 K": [852, 653, 456, 264], "900 K": [null, null, null, null]}, "b": {"300 K": [724, 526, 327, 128], "600 K": [782, 583, 385, 187], "900 K": [823, 625, 427, 229]}, "c": {"300 K": [748, 550, 355, 186], "600 K": [844, 646, 448, 254], "900 K": [890, 692, 494, 297]}}, "conductivity_over_relaxation_time_1e18_per_ohm_m_s": {"300 K": [0.0051, 0.051, 0.5, 4.4], "600 K": [0.003, 0.03, 0.3, 2.7], "900 K": [0.002, 0.02, 0.2, 1.8]}, "conductivity_over_relaxation_time_by_axis_1e18_per_ohm_m_s": {"a": {"300 K": [0.00071, 0.0071, 0.069, 0.55], "600 K": [0.00058, 0.0058, 0.057, 0.56], "900 K": [null, null, null, null]}, "b": {"300 K": [0.014, 0.14, 1.4, 12], "600 K": [0.0078, 0.078, 0.77, 6.8], "900 K": [0.0048, 0.048, 0.48, 4.4]}, "c": {"300 K": [0.00085, 0.0085, 0.083, 0.76], "600 K": [0.0007, 0.007, 0.07, 0.68], "900 K": [0.0006, 0.006, 0.059, 0.58]}}, "fermi_level_below_the_valence_band_top_eV": {"300 K": [-0.17, -0.11, -0.05, 0.03], "600 K": [-0.39, -0.27, -0.15, -0.02], "900 K": [-0.63, -0.46, -0.28, -0.09]}, "conductivity_mass_in_electron_masses": {"300 K": [5.5, 5.5, 5.6, 6.5], "600 K": [9.3, 9.3, 9.4, 11], "900 K": [14, 14, 14, 16]}, "seebeck_mass_in_electron_masses": {"300 K": [6.0, 6.0, 6.0, 5.2], "600 K": [5.0, 5.0, 5.0, 4.7], "900 K": [4.7, 4.7, 4.7, 4.6]}, "highest_power_factor_over_relaxation_time_1e10_W_per_m_K2_s": {"300 K": 8.7, "600 K": 10, "900 K": 11}, "doping_at_that_power_factor_per_cm3": {"300 K": 5e+20, "600 K": 1e+21, "900 K": 1e+21}, "seebeck_coefficient_at_that_power_factor_microvolt_per_K": {"300 K": 185, "600 K": 198, "900 K": 243}, "gap_of_these_bands_eV": 5.2}, "ground_state": {"method": "r²SCAN+rVV10", "program": "dft", "energy_above_hull_meV_per_atom": 0, "magnetic_order": "none"}, "notes_on_the_results": {"notes": ["The holes are so heavy that they may hop rather than move in bands, which the calculation assumes.", "The bands have a gap of 5.20 eV, against a gap of 5.21 eV without spin–orbit coupling.", "Within 0.3 eV of their top, the valence bands have maxima at Γ (one valley), at the zone-boundary point k = (0.5, 0, 0.5) (one valley, 0.01 eV lower), at Γ (one valley, 0.06 eV lower), at the zone-boundary point k = (0, 0, 0.5) (one valley, 0.09 eV lower) and further off at other points. Here k is in the reciprocal axes of the conventional cell. Valleys with a barrier of under 15 meV between them count as one. Where two bands cross, the interpolation can make the crossing look like a valley.", "The sums count the calculated bands' states within 1.2 eV of the band edges, with BoltzTraP2's limit on the Fermi function's argument (fd._FD_XMAX) set to 60. For the second set, our script finds the mean squared velocity at each energy in bins of 0.005 meV, on up to eight randomly shifted k-meshes.", "BoltzTraP2 interpolated the bands from 178 k-points that symmetry leaves distinct, and misses further points near the edges by about 1 meV. The crystal's lattice planes lie up to 11.0 Å apart, so each k-point near a band edge was put on a line of 12 across the zone, at right angles to those planes. As a check, the sums were repeated with lines of half as many, and with a Fourier series that is smoother from one line to the next, each time with other random shifts. That changes the given tables of Seebeck coefficients and conductivities by 5% or less, with a coefficient's size taken as at least 86 μV/K and at most 500. Any that it changes by over 5%, or doesn't give, is null, as is an axis's coefficient wherever its conductivity is. So is any mass or power factor that rests on one, or itself changes by over 10%, or whose best doping isn't settled.", "The values without an axis are for grains of all orientations side by side. It can conduct under 5% as well along a as it does at best, so the coefficient there is of little use.", "The highest power factor is sought among the dopings of 10¹⁷ to 10²¹ per cm³ that give the coefficient the carriers' own sign, and leave the Fermi level within 0.5 eV of the gap. At 600 and 900 K it is still rising at one of those limits."]}, "run_times": {"this_property": ["r²SCAN single point (24 atoms, 16 k-points): 22 s on 4 vCPUs (AMD EPYC).", "r²SCAN single point (24 atoms, 60 k-points): 15 s on 16 vCPUs (AMD EPYC).", "r²SCAN single point with band energies (24 atoms, 16 k-points, bands at 40 k-points): 17 s on 16 vCPUs (AMD EPYC).", "r²SCAN single point with band energies (24 atoms, 16 k-points, bands at 4 k-points): 17 s on 4 vCPUs (AMD EPYC).", "r²SCAN+SOC single point with band energies, 3 runs (24 atoms, 16 k-points): from 39 s (bands at 18 k-points) to 2.6 min (bands at 62 k-points) on 16 vCPUs (Intel Xeon), summing to 4.1 min.", "r²SCAN+SOC single point with band energies (24 atoms, 16 k-points, bands at 109 k-points): 7.3 min on 16 vCPUs (Intel Xeon).", "BoltzTraP2, band interpolation and Boltzmann transport, 3 runs (24 atoms, 34 bands): from 19 s (178 irreducible k-points) to 23 s (123 irreducible k-points) on 4 vCPUs (Intel Xeon), summing to 63 s.", "BoltzTraP2, band interpolation and search for valleys (24 atoms, 34 bands, 75 irreducible k-points): 2 s on 4 vCPUs (AMD EPYC).", "Together these used 3.3 vCPU-hours."]}}